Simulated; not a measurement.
{"formula": "Sc2Ni6Al", "space_group": "P-3m1", "property": "relaxed structure and formation energy", "method": {"name": "r²SCAN", "program": "dft", "known_error": "On alloys and other crystals with few anions or none in our tests, it missed measured formation enthalpies by 0.05 eV per atom and volumes by 1.5% on average. Its competing phases and elements may have used any of our builds. Put on one zero, their energies agreed within 0.13 meV per atom in nine of ten, but about one magnetic run in fifty ended in another state."}, "notes": ["A learned potential took the relaxation's first steps, and DFT finished it. No distortion of lower symmetry was looked for, except any that an order of spins or orbitals brings, so the crystal may be unstable against one.", "The hull is built from a list of measured and predicted phases of these elements, in the same method. Most of those were relaxed by a learned potential and then loosely by DFT, which in a few left the potential's cell as it was.", "In our tests the cohesive energies of 22 transition metals missed by 0.4 eV per atom on average, and a compound carries its elements' errors in proportion.", "The states at the Fermi level are averaged over about 0.1 eV.", "The formation energy is relative to hcp Sc (ferromagnetic in r²SCAN, unlike the real metal; the moments lower that metal by about 40 meV per Sc atom), ferromagnetic fcc Ni and fcc Al.", "Our list of phases has no other structure of this formula, so none was compared."], "structure": {"cell": {"a": 5.038, "c": 5.397}, "sites": [["Sc", "2d", "1/3", "2/3", 0.162], ["Ni", "6i", 0.1751, 0.8249, 0.6715], ["Al", "1a", 0, 0, 0]], "relaxed_in": "r²SCAN", "before_relaxation": {"source": "a calculated one from the Alexandria database", "space_group": "P-3m1", "cell": {"a": 5.098, "c": 5.427}, "sites": [["Sc", "2d", "1/3", "2/3", 0.1635], ["Ni", "6i", 0.1753, 0.8247, 0.673], ["Al", "1a", 0, 0, 0]]}}, "values": {"formation_energy_eV_per_atom": -0.415, "energy_above_hull_meV_per_atom": 81, "cohesive_energy_eV_per_atom": 4.81, "band_gap_eV": 0.0, "states_at_fermi_level_per_eV_per_atom": 0.55, "unenhanced_sommerfeld_coefficient_mJ_per_K2_per_mol_of_atoms": 1.3, "density_g_per_cm3": 6.56, "volume_Å3_per_atom": 13.18, "magnetic_order": "none", "dimensions_of_bonding": 3, "is_polar": false, "nearest_neighbours_Å": {"Ni–Al": 2.34, "Sc–Ni": 2.68}, "neighbours": {"Sc": "12 Ni (6 at 2.68, 3 at 2.99 and 3 at 3.08 Å), 3 Al at 3.04 Å and 3 Sc at 3.39 Å", "Ni": "1 Al at 2.34 Å, 6 Ni (2 at 2.39, 2 at 2.40 and 2 at 2.65 Å) and 4 Sc (2 at 2.68, 1 at 2.99 and 1 at 3.08 Å)", "Al": "6 Ni at 2.34 Å and 6 Sc at 3.04 Å [icosahedron]"}, "lowest_mixture_of_other_formulas": [{"formula": "ScNi2", "space_group": "Fd-3m", "share_of_atoms": 0.667, "formation_energy_eV_per_atom": -0.488, "structure_is_from": "the Materials Project"}, {"formula": "Ni2Al", "space_group": "Pmma", "share_of_atoms": 0.333, "formation_energy_eV_per_atom": -0.515, "structure_is_by_analogy": true}], "energy_above_that_mixture_meV_per_atom": 81}, "notes_on_the_results": {"notes": ["No lower state came from starting with parallel spins."]}, "run_times": {"relaxation_and_ground_state": ["The learned potential PET-OMat, first guess at the structure, which DFT may not use (9 atoms): 8 s on 4 vCPUs (AMD EPYC).", "r²SCAN single point, 5 runs (9 atoms): from 6 s (336 k-points, light settings) to 13 s (900 k-points) on 4 vCPUs (AMD EPYC), summing to 47 s.", "r²SCAN relaxation (9 atoms, 448 k-points, 5 steps): 9 s on 16 vCPUs (AMD EPYC).", "r²SCAN single point with band energies (9 atoms, 486 k-points, bands at 195 k-points): 5 s on 16 vCPUs (AMD EPYC).", "Together these used 7.4 vCPU-minutes."]}}